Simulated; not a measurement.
{"formula": "BaTeSe", "space_group": "Imm2", "property": "plasma frequency and Fermi velocity", "method": {"name": "r²SCAN+rVV10", "program": "The DFT code and BoltzTraP2 26.3.1", "known_error": "In our tests on 28 metals, its plasma frequencies missed the measured ones by 13% in the median and were mostly too high, most of all in the magnets Fe and FeSn, at 1.7 and 2.6 times the measured."}, "notes": ["BoltzTraP2 interpolated the bands from 484 irreducible k-points. The sums over the Fermi surface are at 300 K, without spin–orbit coupling. The plasma frequency is Drude's, unscreened. All electrons are taken to have one mean free path λ, which isn't calculated. Correlations that make electrons heavier are left out."], "caution": "Some of these results are doubtful; see the notes after them.", "values": {"plasma_frequency_eV": 3.55, "rms_fermi_velocity_1e5_m_per_s": 9.77, "resistivity_times_mean_free_path_1e-16_ohm_m2": 46.6, "lowest_plasma_frequency_eV": 0.23, "highest_plasma_frequency_eV": 5.87, "resistivity_times_mean_free_path_along_best_axis_1e-16_ohm_m2": 20.1, "resistivity_times_mean_free_path_along_worst_axis_1e-16_ohm_m2": null}, "structure": {"cell": {"a": 4.401, "b": 5.504, "c": 17.458}, "sites": [["Ba", "2a", 0, 0, 0], ["Ba", "2a", 0, 0, 0.2821], ["Te", "2a", 0, 0, 0.4767], ["Te", "2a", 0, 0, 0.6512], ["Se", "2a", 0, 0, 0.8092], ["Se", "2b", 0, 0.5, 0.6439]], "relaxed_in": "r²SCAN+rVV10", "starting_structure": "a calculated one from the Alexandria database"}, "ground_state": {"method": "r²SCAN+rVV10", "program": "dft", "energy_above_hull_meV_per_atom": 101, "magnetic_order": "none"}, "notes_on_the_results": {"notes": ["The plasma frequency is 5.87 eV along b, 1.80 along a and 0.23 along c, with a root mean square of 3.55. On their own k-mesh, these sums have 0.18 states per eV and atom at the Fermi level.", "The resistivity times λ is 20.1 × 10⁻¹⁶ Ω m² along b, 69.7 along a and 5100 along c, with a harmonic mean of 46.6. A product of over 999 isn't given as a value, since it is only rough, and the k-mesh's noise can make it far too low."]}, "run_times": {"this_property": ["r²SCAN+rVV10 single point with band energies (6 atoms, 240 k-points, bands at 73 k-points): 26 s on 4 vCPUs (AMD EPYC).", "r²SCAN+rVV10 single point with band energies, 4 runs (6 atoms, 240 k-points): from 13 s (bands at 176 k-points) to 20 s (bands at 484 k-points) on 16 vCPUs (AMD EPYC), summing to 69 s.", "BoltzTraP2, band interpolation and Boltzmann transport, 3 runs (6 atoms, 2 bands): from 3 s (73 irreducible k-points) to 4 s (484 irreducible k-points) on 4 vCPUs (AMD EPYC), summing to 10 s.", "Together these used 21 vCPU-minutes."]}}